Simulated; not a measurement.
{"formula": "BaAuZn", "space_group": "Immm", "property": "orbital make-up of the electronic states", "method": {"name": "r²SCAN, with Löwdin's projections of the states", "program": "our DFT code", "known_error": "In our tests on 61 crystals, our DFT code and VASP agreed within 0.05 eV on a centre and 1 point on a share nine times in ten, but another choice of orbitals often changes a share by 10 to 60% of itself, and typically moves a centre by 0.1 eV, or by 0.3 for an early metal's d and 0.7 for a metal's p."}, "notes": ["Our DFT code projects the states on free atoms' orbitals, made orthogonal by Löwdin's method, and our own script averages over energy, so counts and shares are approximate.", "A shell's centre is the mean energy of the middle 80% of its filled states, over all its element's atoms, and its marks are the means around their 10% and 90% points. Its count includes its share of the bonds, so a formally empty shell has one too.", "In our tests against measurement (in arXiv:1505.05245 and arXiv:2007.11150), r²SCAN put the d states of Zn and Cd 1.6 to 3.2 eV too high.", "Energies are from the Fermi level, and states are counted down to −12 eV, or −17 for Ba 5p and Zn 3d. A shell may have gaps between its marks, so its centre is a mean and needn't be a level. Weight in a distant band can pull a mark far out, and the centre too.", "Densities of states are of both spins, and are converged to about 5%, except beside narrow peaks and in dips. Those at the Fermi level are averaged over about 0.1 eV, so beside a steep edge they take in its tail.", "The empty d shell of Ba is projected on for the shares, and not for the counts.", "The d shell of Ba is wide enough to take in part of the neighbours' states, so its weight at the Fermi level can be too high.", "These states are calculated without spin–orbit coupling, which would split Au 5d and Ba 5p."], "caution": "Some of these results are doubtful; see the notes after them.", "values": {"filled_shells": {"Ba 5p": {"electrons_per_atom": 6.0, "centre_eV": -13.98, "lower_mark_eV": -14.1, "upper_mark_eV": -13.8}, "Au 5d": {"electrons_per_atom": 9.8, "centre_eV": -4.6, "lower_mark_eV": -5.4, "upper_mark_eV": -4.0}, "Zn 3d": {"electrons_per_atom": 10.0, "centre_eV": -7.53, "lower_mark_eV": -7.7, "upper_mark_eV": -7.2}}, "states_at_the_fermi_level_per_eV_per_atom": 0.58, "mean_states_per_eV_per_atom_in_ranges_from_the_fermi_level": {"−1.5 to 0 eV": 0.35, "−0.3 to 0 eV": 0.71, "0 to 0.3 eV": 0.53, "0 to 1.5 eV": 0.79}, "shares_at_the_fermi_level_percent": {"Ba 5d": 48, "Au 5d": 3, "the rest": 48}, "states_at_the_fermi_level_per_eV_per_atom_of_its_element": {"Ba 5d": 0.84, "Au 5d": 0.049, "Zn 3d": 0.005}}, "structure": {"cell": {"a": 4.581, "b": 8.203, "c": 8.937}, "sites": [["Ba", "4i", 0, 0, 0.259], ["Au", "4g", 0, 0.3179, 0], ["Zn", "4h", 0, 0.3403, 0.5]], "relaxed_in": "r²SCAN", "starting_structure": "a calculated one from the Alexandria database"}, "ground_state": {"method": "r²SCAN", "program": "our DFT code", "energy_above_hull_meV_per_atom": 21, "magnetic_order": "none"}, "notes_on_the_results": {"notes": ["Within 1.5 eV of the Fermi level the density of states, per eV and atom and averaged over about 0.1 eV, is highest (0.97) at +1.00 eV. Within 1.5 eV of the Fermi level it is lowest (0.19) at −1.25 eV.", "The rest of the states lies in shells that aren't named, such as most elements' outer s, or in no orbital, as between the atoms. At the Fermi level it is so large that the named shells are a poor description. Most metals' empty p shells aren't projected on, so their neighbours' counts and shares take in part of that weight.", "The remaining notes are on the crystal's structure and ground state.", "Another structure of this formula, one from OQMD in space group P6_3/mmc, lies 20 meV per atom below the crystal."]}, "run_times": {"this_property": ["Our DFT code, r²SCAN single point with density of states, 2 runs (6 atoms, 9×9×9 k-mesh, 16×16×16 k-mesh for the density of states): 23 to 42 s each on 16 vCPUs.", "Of these, the runs added for the analysis of the shells (methods run: r²SCAN) used 11 vCPU-minutes.", "Of these, the runs added for the analysis of the Fermi level (methods run: r²SCAN) used 6.1 vCPU-minutes.", "A calculation may also rest on runs that weren't added for it."]}}